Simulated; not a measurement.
{"material": "amorphous Al₅₁Si₄₉ oxynitride with 22% N", "family": "amorphous high-κ oxides", "design": {"base": "Al", "second": "Si", "second_percent": 49, "third": null, "third_percent": 0, "fourth": null, "fourth_percent": 0, "nitrogen": 22}, "nominal_atomic_percent": {"Al": 19.83, "N": 13.45, "O": 47.67, "Si": 19.05}, "method": "One cell of this glass, which learned potentials quenched from the melt and DFT then relaxed. One cell's values scatter about the glass's. Springs kept the hot anions from pairing. So fast a quench leaves more disorder than a real glass has, and the composition may really crystallise or unmix. VASP then calculated the cells in r²SCAN+rVV10 at one k-point, without spin. A learned potential proposes how the ions follow a strain or a field, and directions in which it slides are pinned. That can leave one cell's modulus a fifth too high. The moduli are Voigt's averages, an upper bound. Neighbours are counted within 1.32 times the cation's usual distance to its three nearest anions, and their means are over the cations. The mean bond length averages each kind of bond's median. The formation energy is from the elements' crystals and molecules, with no correction. The electrons' responses are plain r²SCAN's. The spectrum is of independent electrons on a finer mesh, with the empty bands raised by HSE06's shift. Tauc's line is fitted where α is 30,000 to 200,000 per cm, and no gap is given where it ends well below the cells' lowest transitions. The index is at 633 nm, from ε∞ in a finite field, with that spectrum's dispersion.", "check_against_measurements": {"summary": "Against measurements on dense films and bulk glasses of oxides and oxynitrides, this method's mean error, and its root-mean-square error in a change, were: density 1% low and 5% (45 cases); Young's modulus 18% low and 21% (29 cases); index 1% high and 3% (34 cases); dielectric constant κ 3% low and 37% (76 cases); Tauc gap 13% low and 23% (31 cases, and 1 with no value). Over amorphous materials of all sorts, they were 1% high and 2% for 50 bond lengths, and 1% high and 13% for 53 coordination numbers. No formation energy or thermal conductivity was compared.", "properties": {"density": {"bar": "met", "least_change_taken_as_resolved": "12%"}, "Young's modulus": {"bar": "missed, with an error in a change of 21% (23% among films), against a bar of 11% and 64% for predicting no change", "least_change_taken_as_resolved": "26%"}, "refractive index": {"bar": "missed, with an error in a change of 4.1% among films, against a bar of 3.5% and 19% for predicting no change", "least_change_taken_as_resolved": "7%"}, "dielectric constant κ": {"bar": "missed, with an error in a change of 37% (45% among films), against a bar of 15% and 90% for predicting no change", "least_change_taken_as_resolved": "57%"}, "Tauc gap": {"bar": "missed, with an error in a change of 23%, against a bar of 9% and 39% for predicting no change", "least_change_taken_as_resolved": "26%"}, "mean bond length": {"bar": "missed, with an error in a change of 2.7% among films, against a bar of 2% and 22% for predicting no change", "least_change_taken_as_resolved": "4%"}, "mean coordination number": {"bar": "missed, with an error in a change of 13% (15% among films), against a bar of 10% and 69% for predicting no change", "least_change_taken_as_resolved": "17%"}}}, "atoms_in_the_cell": {"Al": 20, "N": 14, "O": 49, "Si": 20}, "density_g_per_cm3": 2.878, "youngs_modulus_gpa": 132.601, "mean_coordination": 4.2, "mean_bond_length_angstrom": 1.747, "formation_energy_ev_per_atom": -2.589, "bulk_modulus_gpa": 94.885, "shear_modulus_gpa": 52.325, "failures": [], "structure_from_the_learned_potential": {"cubic_cell_side_angstrom": 10.637, "positions_angstrom": {"Al": [[8.834, 2.261, 10.25], [3.519, 7.213, 1.837], [4.161, 2.747, 8.181], [2.217, 4.524, 1.319], [2.434, 8.672, 8.943], [8.138, 8.023, 0.806], [4.316, 4.719, 5.743], [6.348, 9.545, 6.375], [0.448, 4.761, 3.509], [4.472, 5.91, 9.945], [6.243, 0.855, 10.3], [9.407, 5.444, 6.082], [10.123, 2.344, 6.97], [9.762, 5.867, 1.265], [4.066, 8.555, 4.948], [2.197, 0.932, 7.232], [0.221, 6.505, 8.763], [4.864, 1.777, 5.64], [5.049, 7.416, 7.455], [4.872, 3.296, 0.171]], "N": [[7.173, 8.636, 2.265], [0.222, 8.607, 3.82], [8.107, 1.576, 3.536], [10.596, 8.45, 6.27], [10.168, 2.906, 8.933], [0.477, 5.924, 5.118], [6.429, 6.213, 9.187], [9.076, 5.966, 7.949], [4.859, 7.987, 0.856], [0.707, 8.146, 9.005], [8.054, 0.67, 10.021], [4.175, 1.951, 3.911], [4.02, 7.586, 8.997], [7.994, 3.914, 9.896]], "O": [[9.163, 5.399, 2.908], [3.887, 1.224, 6.995], [6.207, 8.783, 4.743], [2.621, 0.673, 2.043], [0.123, 1.016, 2.576], [7.268, 10.243, 7.663], [2.566, 7.678, 5.282], [1.904, 7.639, 2.147], [5.037, 3.311, 6.602], [1.613, 3.757, 10.558], [2.143, 4.004, 3.136], [6.35, 0.72, 5.528], [4.675, 8.98, 6.635], [6.281, 2.024, 1.138], [4.723, 6.248, 6.301], [1.848, 9.895, 7.683], [8.024, 6.223, 0.672], [6.735, 6.349, 3.565], [8.202, 8.411, 9.53], [8.758, 10.286, 5.157], [8.895, 2.557, 1.478], [5.722, 4.814, 0.558], [1.376, 5.667, 7.808], [8.073, 4.85, 5.214], [2.294, 2.183, 8.581], [3.465, 10.128, 4.418], [9.847, 7.685, 1.389], [0.662, 9.671, 1.177], [10.28, 3.244, 3.826], [4.161, 4.228, 9.303], [3.147, 9.729, 10.127], [9.796, 10.238, 8.221], [6.989, 3.899, 2.861], [5.782, 9.867, 9.962], [10.502, 4.036, 6.533], [8.547, 7.755, 4.697], [5.028, 10.405, 2.33], [8.574, 2.017, 6.28], [0.805, 1.307, 0.028], [4.464, 7.92, 3.237], [0.754, 1.356, 6.45], [10.245, 5.487, 10.116], [5.101, 1.989, 9.578], [0.677, 5.324, 1.841], [2.618, 4.196, 6.008], [4.512, 4.578, 4.01], [6.895, 7.792, 7.206], [3.781, 3.348, 1.561], [3.286, 5.84, 0.758]], "Si": [[7.93, 1.069, 5.175], [7.742, 5.099, 3.667], [9.354, 4.505, 9.1], [9.62, 8.959, 4.957], [4.528, 8.885, 10.133], [1.154, 0.529, 1.419], [7.184, 7.875, 3.822], [9.669, 2.083, 2.967], [5.457, 8.844, 2.174], [1.142, 2.572, 9.67], [1.289, 4.936, 6.39], [7.338, 2.454, 2.282], [3.709, 3.434, 3.237], [1.009, 7.64, 5.082], [0.526, 8.409, 2.158], [7.653, 7.064, 8.428], [7.048, 5.228, 10.402], [0.319, 9.202, 7.751], [8.297, 10.116, 8.859], [3.78, 0.457, 3.189]]}}, "structure_relaxed_by_dft": {"cubic_cell_side_angstrom": 10.63, "positions_angstrom": {"Al": [[8.829, 2.261, 10.245], [3.527, 7.198, 1.851], [4.163, 2.743, 8.172], [2.217, 4.524, 1.314], [2.431, 8.673, 8.95], [8.136, 8.02, 0.809], [4.321, 4.715, 5.742], [6.341, 9.548, 6.374], [0.436, 4.75, 3.496], [4.468, 5.902, 9.931], [6.238, 0.853, 10.298], [9.396, 5.441, 6.075], [10.128, 2.339, 6.949], [9.753, 5.86, 1.258], [4.058, 8.561, 4.944], [2.202, 0.921, 7.218], [0.223, 6.509, 8.758], [4.864, 1.778, 5.636], [5.04, 7.422, 7.456], [4.865, 3.286, 0.17]], "N": [[7.176, 8.637, 2.268], [0.224, 8.61, 3.822], [8.097, 1.565, 3.529], [10.595, 8.442, 6.271], [10.165, 2.901, 8.917], [0.475, 5.916, 5.107], [6.425, 6.216, 9.186], [9.067, 5.964, 7.934], [4.853, 7.988, 0.869], [0.704, 8.15, 9.024], [8.053, 0.663, 10.033], [4.179, 1.963, 3.912], [4.013, 7.586, 8.998], [7.989, 3.913, 9.881]], "O": [[9.157, 5.383, 2.903], [3.892, 1.219, 6.989], [6.21, 8.788, 4.745], [2.622, 0.693, 2.042], [0.114, 0.999, 2.563], [7.262, 10.252, 7.657], [2.569, 7.662, 5.272], [1.907, 7.61, 2.171], [5.043, 3.31, 6.599], [1.611, 3.747, 10.552], [2.143, 4.019, 3.136], [6.34, 0.722, 5.525], [4.668, 8.977, 6.628], [6.266, 2.031, 1.131], [4.725, 6.237, 6.319], [1.852, 9.885, 7.683], [8.019, 6.22, 0.669], [6.732, 6.352, 3.563], [8.194, 8.407, 9.525], [8.747, 10.277, 5.158], [8.886, 2.564, 1.476], [5.711, 4.805, 0.551], [1.373, 5.68, 7.789], [8.063, 4.833, 5.211], [2.293, 2.178, 8.565], [3.446, 10.13, 4.418], [9.842, 7.676, 1.395], [0.685, 9.65, 1.173], [10.282, 3.228, 3.825], [4.153, 4.222, 9.29], [3.147, 9.733, 10.128], [9.786, 10.227, 8.21], [6.971, 3.894, 2.863], [5.783, 9.857, 9.96], [10.5, 4.033, 6.524], [8.551, 7.742, 4.701], [5.026, 10.408, 2.339], [8.572, 2.018, 6.278], [0.808, 1.297, 0.018], [4.465, 7.922, 3.248], [0.765, 1.349, 6.426], [10.232, 5.484, 10.103], [5.096, 1.982, 9.565], [0.669, 5.307, 1.828], [2.624, 4.19, 6.008], [4.51, 4.594, 4.009], [6.886, 7.804, 7.204], [3.773, 3.346, 1.56], [3.286, 5.841, 0.753]], "Si": [[7.922, 1.07, 5.173], [7.73, 5.094, 3.664], [9.344, 4.498, 9.083], [9.619, 8.956, 4.961], [4.526, 8.876, 10.134], [1.159, 0.522, 1.412], [7.187, 7.877, 3.825], [9.66, 2.073, 2.96], [5.46, 8.847, 2.181], [1.139, 2.567, 9.656], [1.292, 4.937, 6.376], [7.325, 2.45, 2.283], [3.709, 3.443, 3.236], [1.011, 7.631, 5.074], [0.532, 8.393, 2.16], [7.646, 7.058, 8.417], [7.039, 5.224, 10.395], [0.32, 9.19, 7.758], [8.287, 10.116, 8.858], [3.775, 0.471, 3.191]]}}, "run_times": ["melt and quench on the learned potential PET-MAD-S 1.6, 6 runs (98 to 103 atoms): 3,811 to 4,343 s each on 4 vCPUs (Intel Xeon).", "r²SCAN+rVV10 relaxation in VASP, 6 runs (98 to 103 atoms): 164 to 211 s each on 16 vCPUs (Intel Xeon).", "r²SCAN response to a field in VASP, 4 runs (98 to 100 atoms): 434 to 906 s each on 16 vCPUs (AMD EPYC, Intel Xeon).", "r²SCAN+rVV10 force constants in VASP, 4 runs (98 to 100 atoms): 341 to 856 s each on 16 vCPUs (AMD EPYC, Intel Xeon).", "r²SCAN+rVV10 elastic constants in VASP, 6 runs (98 to 103 atoms): 501 to 906 s each on 16 vCPUs (AMD EPYC, Intel Xeon).", "HSE06 levels in VASP, 4 runs (98 to 100 atoms): 95 to 133 s each on 16 vCPUs (AMD EPYC, Intel Xeon).", "r²SCAN optical spectrum in VASP, 4 runs (98 to 100 atoms): 326 to 423 s each on 16 vCPUs (Intel Xeon)."]}